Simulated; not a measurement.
{"film": "amorphous In–Ga–Zn oxide (In:Ga:Zn = 1:1:2)", "defect": "one H in an oxygen vacancy", "method": "Plane-wave PAW DFT in VASP 6.6.1, with the potentials In_d, Ga_d_GW, Zn, O and H, at 450 eV, in a periodic amorphous cell of about 72 metal atoms, made self-consistent at the one k-point (¼, ¼, ¼). Each run begins with a rough one in PBEsol, which in a charged cell gives a BRMIX warning, as it starts from neutral atoms. Every run is a single point at a structure that r²SCAN relaxed in our DFT code, in a cell that a learned potential had quenched. A defect's structure is a minimum from a search about one site. It needn't be the lowest there, nor its charge the stable one. The cell has one defect for about 100 O, and a uniform background cancels any charge. Its O are matched to the perfect film's by the least movement, which also names any vacant site, and a distance from the defect is from the nearest of that site and its H. r²SCAN and LAK are meta-GGAs, and HSE06 is a screened hybrid. A shift is a core electron's binding energy, as XPS sees it, less its element's mean in the perfect cell. An initial-state shift has no hole, and is that of the depth of r²SCAN's 1s level, for the metals too. A shift with the hole comes from the cost in total energy of taking an electron from one atom's O 1s, In 3d, Ga 2p or Zn 2p shell and out of the cell, while the valence electrons relax, without spin, and the atoms and the other core electrons are held. That cost less the 1s level's depth is set against its mean over eight O, or two atoms of that metal, drawn at random from the perfect cell, and the difference is added to the initial-state shift. A defect's cell is aligned with the perfect one on the levels of the half of the atoms that lie furthest from the defect. The atoms described are any hydroxyl's O, the nearest metal to any H on metal and, where electrons are trapped, the nearby metal or pair of metals whose spheres gain most s electrons in r²SCAN. Beside an H, those must also match the metals that hold the electrons in our DFT code. If that leaves no O or no metal, the most changed one is added, which is that within 4 Å whose 1s level the defect moves most, up or down. In, Ga and Zn count as bonded to O within 2.65, 2.35 and 2.5 Å, and to H within 2.45, 2.2 and 2.25, and H to O within 1.3.", "film's_making": "The film is modelled by 8 cubic, periodic and stoichiometric cells of 162 atoms, with no surface and no hydrogen of their own. A learned potential cooled each from a melt, at 30 K/ps from 1,900 to 700 K, at no pressure. Most compositions were cooled more slowly, but those like this one then tend to crystallise. r²SCAN relaxed the cells to zero pressure, though a cube keeps a shear stress of about 1 GPa, and aged them: it put a vacancy (neutral, and +2) or a proton at each O, or a hydride beside each metal atom, relaxed, undid that and relaxed again, and kept any form that was over 0.04 eV lower with no O–O or metal–metal bond. A wider search can still find lower ones. A sputtered or ALD film isn't made so, and its structure may differ.", "known_errors": "An initial-state shift can have the wrong sign beside a defect: in our first 450 or so defects, r²SCAN's hole added 0.4 to 1.0 eV at a hydroxyl, and took 0.3 to 1.0 eV from a metal with trapped electrons, 0.2 ± 0.1 from a hydride's metal and 0.1 ± 0.2 from an O beside a vacancy. Beside a charged defect that was alone, with no free carriers, the shifts would be roughly 0.2 eV higher for each positive charge and lower for each negative one, which can be 100% of them, and that isn't added. The few drawn atoms leave the zero of the shifts with a hole unsure by about 0.04 eV, or 8% of a shift of 0.5 eV. In five defects' cells, a cutoff of 600 eV or four k-points moved r²SCAN's shifts by at most 0.01 eV, or 2% of their mean size. Between gases, such shifts were within about 5% of those of PySCF with all electrons, though each metal had only two or three gases. No larger cell was tried, and no second code has repeated a film.", "lab_check": "Against hydroxyls' measured O 1s shifts in eight crystalline hydroxides and oxyhydroxides, r²SCAN's were 14% (0.16 eV) off on average, mostly too small, which passes our bar of 25%. LAK's and HSE06's were 12% off. In amorphous InGaZnO₄, ZnGa₂O₄ and ZnAl₂O₄, seven separations of O 1s from a metal's line, less the same in that metal's own oxide, were 92% (0.23 eV) off in r²SCAN, which misses that bar, though the sources themselves scatter by 0.1 to 0.3 eV. The shifts of metal–metal bonds in GaSe and InSe had the right sign and were 33% too small, but are too few for a test. No shift at a vacancy or a hydride was checked.", "series": "XPS shifts: single H atoms in oxygen vacancies in amorphous In–Ga–Zn oxide (In:Ga:Zn = 1:1:2)", "cell": {"name": "cell 2, site 126", "atoms_with_no_defect": "In18 Ga18 Zn36 O90", "side_Å": 12.79, "film's_density_g/cm³": 5.67}, "charge": "−1", "hydrogen_is": "H on metal", "metals_about_the_vacant_site_in_the_perfect_film": "In3Zn", "atoms_within_4_Å_of_the_defect_or_described_below,_by_their_numbers_in_this_cell,_xyz_in_Å": "the vacant site: 0.14 0.47 -0.39; H 161: 0.00 0.00 0.00; Zn 58: 1.44 -0.22 0.82; In 2: -1.84 -0.06 0.38; O 94: -1.77 2.17 -0.46; In 17: -0.65 2.14 -2.23; O 137: 0.89 0.68 2.49; O 119: -2.20 -1.17 -1.42; O 131: 0.64 -2.59 -1.25; O 102: 1.46 -2.13 1.54; In 3: 0.61 -0.06 -3.36; O 77: 3.18 0.19 0.15; O 80: -1.81 -1.84 1.78; O 144: 1.20 3.25 -1.79; O 132: -2.47 0.98 2.12; O 122: 2.42 0.96 -3.06; In 1: 0.07 -1.74 3.11; Ga 25: 0.89 -3.46 0.34; Zn 64: -2.25 -0.26 -3.14; In 4: -1.29 -3.03 -1.83; Zn 41: -1.49 3.67 0.88; In 0: 3.42 2.11 -1.66; In 15: -0.92 1.64 3.43; O 96: -2.40 1.56 -3.23", "about_this_form": ["Its H is bonded as at charge +1, and metals nearby trap the two further electrons. Except in Ga-rich films with no In, such forms nearly always lie over their site's form at +1 in HSE06, even with the Fermi level at the conduction edge.", "The film doesn't go back once this defect is undone, so its changes include a lasting rearrangement."], "atoms": [{"line": "O 1s of atom 96", "is": "the most changed O within 4 Å", "neighbours_(and_how_many_O_each_metal_has)": "Zn at 1.83 Å (3 O), Zn at 1.92 Å (4 O), In at 2.10 Å (4 O)", "from_the_defect_Å": 3.96, "in_the_perfect_film": "Zn at 1.84 Å (4 O), Zn at 2.04 Å (4 O), In at 2.11 Å (5 O), In at 2.12 Å (5 O)", "moved_from_there_Å": 2.13, "initial-state_shift_in_r²SCAN_eV": -0.79, "of_which_the_change_from_the_perfect_film_eV": -1.19, "shift_with_the_hole_eV": {"r²SCAN": -0.98, "LAK": -1.04, "HSE06": -1.05}}, {"line": "Zn 2p of atom 58", "is": "the nearest metal to an H on metal", "neighbours": "O at 1.92, 1.97 and 2.04 Å; H at 1.67 Å; nearest metal In at 3.07 Å", "from_the_defect_Å": 1.67, "in_the_perfect_film": "O at 1.88, 1.89, 1.97 and 2.14 Å; nearest metal In at 3.04 Å", "moved_from_there_Å": 0.17, "initial-state_shift_in_r²SCAN_eV": 0.59, "of_which_the_change_from_the_perfect_film_eV": 0.52, "shift_with_the_hole_eV": {"r²SCAN": 0.3, "LAK": 0.28, "HSE06": 0.34}}, {"line": "In 3d of atom 3", "is": "a metal with a share of the trapped electrons", "neighbours": "O at 2.07, 2.10 and 2.30 Å; nearest metal In at 2.78 Å", "from_the_defect_Å": 3.05, "in_the_perfect_film": "O at 2.08, 2.10, 2.12, 2.12 and 2.13 Å; nearest metal Zn at 3.04 Å", "moved_from_there_Å": 1.38, "s_electrons_gained_in_r²SCAN": 0.2, "initial-state_shift_in_r²SCAN_eV": 0.46, "of_which_the_change_from_the_perfect_film_eV": 0.25, "shift_with_the_hole_eV": {"r²SCAN": -0.08, "LAK": -0.08, "HSE06": -0.04}}, {"line": "In 3d of atom 17", "is": "a metal with a share of the trapped electrons", "neighbours": "O at 2.10, 2.10, 2.19 and 2.21 Å; nearest metal In at 2.78 Å", "from_the_defect_Å": 2.6, "in_the_perfect_film": "O at 2.03, 2.11, 2.11, 2.15 and 2.30 Å; nearest metal In at 3.12 Å", "moved_from_there_Å": 0.5, "s_electrons_gained_in_r²SCAN": 0.05, "initial-state_shift_in_r²SCAN_eV": 0.42, "of_which_the_change_from_the_perfect_film_eV": 0.02, "shift_with_the_hole_eV": {"r²SCAN": -0.01, "LAK": -0.04, "HSE06": 0.02}}], "other_atoms_within_4_Å": {"columns": "the atom (and its neighbours), its distance from the defect in Å, its initial-state shift in r²SCAN, and the change in that from the perfect film, in eV", "rows": ["In 2 (5 O and 1 H, was 6 O) 1.88 0.36 0.12", "O 94 (In2Zn2) 2.55 0.21 -0.04", "O 137 (In3Zn) 2.73 0.01 0.21", "O 119 (In3Zn) 2.87 0.56 0.23", "O 131 (InGaZn, was In2Ga) 2.94 0.00 -0.29", "O 102 (InGaZn2) 3.01 0.40 -0.23", "O 77 (InGaZn2) 3.10 0.30 0.04", "O 80 (In2Zn2) 3.13 -0.06 -0.03", "O 144 (In3Ga) 3.28 0.59 -0.12", "O 132 (In2Zn2) 3.40 -0.02 -0.01", "O 122 (In3) 3.54 -0.35 -0.08", "In 1 (6 O) 3.56 -0.14 0.04", "Ga 25 (4 O) 3.59 -0.20 -0.14", "Zn 64 (3 O, was 4 O) 3.72 0.60 -0.19", "In 4 (5 O) 3.77 0.36 -0.06", "Zn 41 (4 O) 3.81 -0.16 -0.21", "In 0 (6 O) 3.88 0.15 0.18", "In 15 (6 O) 3.92 -0.14 0.14"]}, "initial-state_shifts_in_r²SCAN_of_the_cell's_89_O": {"mean_change_from_the_perfect_film_of_the_11_within_4_Å_eV": -0.14, "greatest_eV": {"here": 0.78, "at_the_same_sites_in_the_perfect_film": 0.83}, "number_over_+0.8_eV": {"here": 0, "at_the_same_sites_in_the_perfect_film": 2}}, "rough_addition_to_the_shifts_beside_the_defect_if_it_were_alone,_with_no_background_or_free_carriers,_as_a_point_charge_in_the_film's_calculated_static_permittivity_eV": -0.23, "mean_seconds_for_one_hole_on_16_vCPUs,_with_the_last_two_starting_from_r²SCAN's_orbitals": {"the start in PBEsol": 219, "r²SCAN": 367, "LAK": 440, "HSE06": 2150}, "run_times": ["r²SCAN ground state, with core levels and field gradients, in VASP, 2 runs (162 atoms): 608 to 747 s each on 16 vCPUs (AMD EPYC).", "single points with a core hole in r²SCAN, then LAK, then HSE06, in VASP, 4 runs (162 atoms): 2,485 to 3,779 s each on 16 vCPUs (AMD EPYC, Intel Xeon).", "LAK ground state, with core levels and field gradients, in VASP (162 atoms): 867 s on 16 vCPUs (AMD EPYC).", "HSE06 ground state, with core levels and field gradients, in VASP (162 atoms): 3,636 s on 16 vCPUs (AMD EPYC)."]}